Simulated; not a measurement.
{"formula": "Bi2S3", "space_group": "Pnma", "property": "the gap in a hybrid made for molecules, with unscreened exchange at long range", "method": {"name": "a long-range corrected hybrid, starting from the crystal as relaxed in r²SCAN+rVV10", "program": "dft", "settings": {"hybrid": "LC-wPBE"}, "run_in": "LC-ωPBE", "as_run": ["The DFT code calculated the crystal as relaxed in r²SCAN+rVV10, with no atom moved, in LC-ωPBE, which has no exact exchange at short range and 100% at long range, on PBE."], "in_general": "CAM-B3LYP (Yanai et al., 2004) and LC-ωPBE (Vydrov and Scuseria, 2006) lack a crystal's screening. Spin–orbit coupling and zero-point motion are left out. Allowing for those, in our tests CAM-B3LYP's gaps were 1 to 3 eV too wide in semiconductors and main-group oxides, and LC-ωPBE's 4 to 5, reaching 5 and 7 with partly filled d shells. CAM-B3LYP was within about 1 eV in alkali halides and alkaline-earth fluorides. The DFT code gives the levels and the moments. Our own scripts find the band edges, taking levels between the k-mesh's points from a like hybrid of shorter range.", "caveats": ["Spin–orbit coupling, which is left out, may narrow this gap. In our tests on 266 insulators with bismuth, pooled over methods from PBE and r²SCAN to hybrids and G₀W₀, it took 0.45 eV off the gap in the median, and up to 1.7."]}, "notes": ["The DFT code calculated the crystal as relaxed in r²SCAN+rVV10, with no atom moved, in LC-ωPBE, which has no exact exchange at short range and 100% at long range, on PBE."], "structure": {"cell": {"a": 11.361, "b": 3.987, "c": 11.076}, "sites": [["Bi", "4c", 0.0132, 0.25, 0.1742], ["Bi", "4c", 0.3393, 0.25, 0.9672], ["S", "4c", 0.0491, 0.25, 0.6286], ["S", "4c", 0.2141, 0.25, 0.3067], ["S", "4c", 0.3784, 0.25, 0.5573]], "relaxed_in": "r²SCAN+rVV10", "starting_structure": "a measured one from the Crystallography Open Database"}, "values": {"band_gap_by_LC-ωPBE_in_eV": 6.14}, "notes_on_the_results": {"notes": ["Band gap (LC-ωPBE): 6.14 eV, indirect, from a point near k = (0.33, 0, 0) to Γ. At their nearest, the two edges' k-points lie 0.18 Å⁻¹ apart. The least direct gap is 6.18 eV, at a point near k = (0, 0, 0.18). Spin–orbit coupling, which is left out, may narrow this gap. In our tests on 266 insulators with bismuth, pooled over methods from PBE and r²SCAN to hybrids and G₀W₀, it took 0.45 eV off the gap in the median, and up to 1.7. r²SCAN+rVV10's own gap is 1.60 eV, and its least direct gap is 1.64 eV. Here k is in the reciprocal axes of the conventional cell."]}, "run_times": {"this_calculation": ["LC-ωPBE single point (20 atoms, 24 k-points): 66 s on 32 vCPUs (AMD EPYC).", "The DFT code, double-range-separated hybrid single point with band energies (20 atoms, 24 k-points, bands at 8 k-points): 2.0 min on 32 vCPUs (AMD EPYC).", "Together these used 1.7 vCPU-hours."]}}